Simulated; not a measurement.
{"formula": "TiNbFe4", "space_group": "P-3m1", "property": "magnetic ground state among collinear orders", "method": {"name": "r²SCAN", "program": "dft", "known_error": "On metals of V to Ni other than oxides and halides in our tests, it told rightly whether a magnet has a net moment or is an antiferromagnet in 82 of 96, made strong magnets' net moments 14% too large on average, and gave moments to 13 of 22 that have no magnetic order. Its competing phases and elements may have used any of our builds. Put on one zero, their energies agreed within 0.13 meV per atom in nine of ten, but about one magnetic run in fifty ended in another state."}, "notes": ["The moments are spins alone, and a site's is that within a sphere whose radius is about 0.4 of its atom's shortest bond.", "A label such as Fe1 counts that element's sites, in the structure's order.", "The polarisation is averaged over about 0.1 eV.", "Moments that are too large can reverse the polarisation's sign, as they do in iron.", "r²SCAN puts the magnetic metals Cr, Fe and Co too low in energy beside many of their compounds, so one that has been made can seem unstable, most of all where that element is among its competing phases.", "In our tests r²SCAN made most magnetic metals' net moments too large, a few by over half. A weak moment can be several times too large, and even a large one may not be real."], "caution": "Some of these results are doubtful; see the notes after them.", "values": {"magnetic_order": "ferrimagnetic", "kind_of_order_is_decided_in_this_method": true, "net_moment_μB_per_formula_unit": 7.98, "magnetisation_T": 1.15, "site_moments_μB": {"Ti": -1.03, "Nb": -0.23, "Fe1": 2.56, "Fe2": 2.65, "Fe3": 2.53}, "spin_polarisation_at_fermi_level_percent": 31, "list_of_orders": [{"order": "the ground state's order (spins opposed in none of the Fe3–Fe3 pairs at 2.40 Å, none of the Fe1–Fe3 pairs at 2.42 Å, none of the Fe2–Fe3 pairs at 2.45 Å, all of the Fe3–Ti pairs at 2.79 Å and all of the Fe1–Ti pairs at 2.84 Å)", "energy_meV_per_magnetic_atom": 0}, {"order": "spins opposed in none of the Fe3–Fe3 pairs at 2.40 Å, none of the Fe1–Fe3 pairs at 2.42 Å, half of the Fe2–Fe3 pairs at 2.45 Å, all of the Fe3–Ti pairs at 2.79 Å and all of the Fe1–Ti pairs at 2.84 Å", "energy_meV_per_magnetic_atom": 16.8}, {"order": "spins opposed in none of the Fe3–Fe3 pairs at 2.40 Å, half of the Fe1–Fe3 pairs at 2.42 Å, half of the Fe2–Fe3 pairs at 2.45 Å, none of the Fe3–Ti pairs at 2.79 Å and all of the Fe1–Ti pairs at 2.84 Å (0.5 μB on only half of the Ti)", "energy_meV_per_magnetic_atom": 80}]}, "structure": {"cell": {"a": 4.86, "c": 7.936}, "sites": [["Ti", "2d", "1/3", "2/3", 0.0579], ["Nb", "2d", "1/3", "2/3", 0.4394], ["Fe", "1a", 0, 0, 0], ["Fe", "1b", 0, 0, 0.5], ["Fe", "6i", 0.1686, 0.8314, 0.7523]], "relaxed_in": "r²SCAN", "starting_structure": "a calculated one from the Materials Project"}, "ground_state": {"method": "r²SCAN", "program": "dft", "energy_above_hull_meV_per_atom": 9}, "notes_on_the_results": {"notes": ["By their coarse meshes of k-points, the list's energies can be several meV off.", "This is the lowest state found from 81 collinear starts. The list's distances and energies, per Fe, are from rougher runs with fewer k-points, on the structure relaxed from parallel spins. Some spins of a parallel start turned over by themselves, so there is no relaxed parallel state to compare with. The list leaves out further states, from +99 up.", "By our own fit to the orders' energies, the couplings compete. So a non-collinear order, which this search leaves out, may be lower."]}}